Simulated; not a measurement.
{"material": "Si₀.₃₇₅Ge₀.₆₂₅/Ge₀.₉₃₇₅Sn₀.₀₆₂₅ on Ge(001)", "family": "junctions of silicon, germanium and tin", "design": {"substrate": "Ge", "face": "001", "first": "Si0.375Ge0.625", "second": "Ge0.9375Sn0.0625"}, "junction": "Si₀.₃₇₅Ge₀.₆₂₅/Ge₀.₉₃₇₅Sn₀.₀₆₂₅ on Ge(001)", "substrate": "Ge", "face": "001", "method": "VASP. Each layer is strained to the substrate's lattice and relaxed in r²SCAN+rVV10. Its band edges are HSE06's, plus the shift that spin–orbit coupling gives the valence edge in r²SCAN. A superlattice of the two, relaxed in r²SCAN, lines them up. An alloy's conduction edge is the centre of its lowest unfolded valley. Its valence edge comes from the centre of its cell's three top levels, split again by the standard three-band formula, with its parents' calculated splitting under this strain and the cell's own strength of spin–orbit coupling.", "check_against_measurements": {"summary": "Against 19 measured junctions on (001), the barrier for holes missed by 0.10 eV on average, which passed narrowly. Most were measured by only one laboratory each, 17 have pure silicon as one side, and only three differ in tin, by up to 10%. The four barriers for electrons all join silicon to alloys with at most 35% germanium, so those in germanium-rich or tin alloys are unchecked, as are junctions of germanium with its tin alloys, the (110) face and the gaps.", "properties": {"barrier for holes": {"bar": "met", "least_change_taken_as_resolved": "0.2 eV"}, "barrier for electrons": {"bar": "missed, with only four measured junctions against the six needed, though those were 0.05 eV off on average", "least_change_taken_as_resolved": "0.2 eV"}}}, "limits": "The atoms are at rest and the interfaces abrupt. Each layer is taken as coherent and uniform, whether or not it could be grown so. This method's gaps are mostly too small, by up to about 0.3 eV in cubic III–V compounds, 0.5 in cubic II–VI ones and 0.9 in ZnO, so it can close a narrow gap that is really open. Against the centre of the top levels in cells of 256 atoms, in r²SCAN without spin–orbit coupling, an alloy's valence edge was mostly within 0.04 eV, but up to 0.12 too low in alloys of very unlike anions, whose highest, partly localised level lay up to 0.18 above it. The small cell also mixes the valleys, so the conduction edge can lie 0.3 eV above the cell's lowest level, and is then uncertain by about 0.1.", "definition": "A barrier is the step in energy that a carrier meets in passing from the first layer into the second, as the mean of the superlattice's two interfaces. For electrons it is the second layer's conduction edge less the first's, and for holes the first layer's valence edge less the second's.", "barriers_eV": {"HSE06": {"electrons": 0.175, "holes": -0.273}, "HSE06 with spin–orbit coupling": {"electrons": 0.175, "holes": -0.349}}, "alignment_as_calculated": "of type II, with electrons in the first layer and holes in the second, whose edges lie 0.37 eV apart, though its smaller barrier is near enough to zero for the method's error to change the type", "first_layer": {"material": "Si0.375Ge0.625", "cell": "one special quasirandom structure of 32 atoms", "unstrained_a_by_Vegards_law_A": 5.568, "mean_strain_in_plane_percent": 1.47, "strain_along_growth_axis_percent": -1.3, "mean_tensile_stress_in_plane_GPa": 2.4, "mean_bond_lengths_A": {"Ge–Ge": 2.454, "Si–Ge": 2.413, "Si–Si": 2.381}, "band_gap_eV": {"HSE06": 0.75, "HSE06 with spin–orbit coupling": 0.719}, "HSE06_valleys_above_conduction_edge_eV": {"Δ": [0.29, 0.29, 0.0], "X": [0.38, 0.39, 0.14], "L": [0.34, 0.31, 0.33, 0.33], "Γ": [1.02]}, "splitting_of_top_two_valence_bands_from_its_parents_under_this_strain_eV": 0.155, "small_cells_own_highest_level_above_the_valence_edge_eV": 0.0, "structure_before_relaxing": {"cell_A": [[7.99, 0.0, 0.0], [0.0, 7.99, 0.0], [0.0, 0.0, 10.984]], "symbols": ["Si", "Ge", "Ge", "Ge", "Ge", "Ge", "Si", "Ge", "Si", "Ge", "Si", "Ge", "Ge", "Ge", "Ge", "Ge", "Si", "Si", "Si", "Ge", "Ge", "Ge", "Ge", "Si", "Si", "Ge", "Ge", "Si", "Ge", "Si", "Ge", "Si"], "positions_A": [[0.0, 0.0, 0.686], [1.998, 0.0, 2.06], [1.998, 1.998, 3.432], [0.0, 1.998, 4.806], [0.0, 0.0, 6.179], [1.998, 0.0, 7.552], [1.998, 1.998, 8.925], [0.0, 1.998, 10.298], [0.0, 3.995, 0.686], [1.998, 3.995, 2.06], [1.998, 5.993, 3.432], [0.0, 5.993, 4.806], [0.0, 3.995, 6.179], [1.998, 3.995, 7.552], [1.998, 5.993, 8.925], [0.0, 5.993, 10.298], [3.995, 0.0, 0.686], [5.993, 0.0, 2.06], [5.993, 1.998, 3.432], [3.995, 1.998, 4.806], [3.995, 0.0, 6.179], [5.993, 0.0, 7.552], [5.993, 1.998, 8.925], [3.995, 1.998, 10.298], [3.995, 3.995, 0.686], [5.993, 3.995, 2.06], [5.993, 5.993, 3.432], [3.995, 5.993, 4.806], [3.995, 3.995, 6.179], [5.993, 3.995, 7.552], [5.993, 5.993, 8.925], [3.995, 5.993, 10.298]]}, "structure_after_relaxing": {"cell_A": [[7.99, 0.0, 0.0], [0.0, 7.99, 0.0], [0.0, 0.0, 10.991]], "symbols": ["Si", "Ge", "Ge", "Ge", "Ge", "Ge", "Si", "Ge", "Si", "Ge", "Si", "Ge", "Ge", "Ge", "Ge", "Ge", "Si", "Si", "Si", "Ge", "Ge", "Ge", "Ge", "Si", "Si", "Ge", "Ge", "Si", "Ge", "Si", "Ge", "Si"], "positions_A": [[-0.025, 0.001, 0.714], [2.009, -0.031, 2.034], [2.001, 2.001, 3.412], [-0.035, 1.997, 4.776], [0.004, 0.003, 6.19], [2.011, 0.027, 7.591], [2.029, 1.995, 8.975], [0.024, 1.998, 10.331], [0.003, 3.995, 0.7], [2.009, 4.027, 2.033], [2.027, 5.989, 3.433], [0.023, 5.992, 4.783], [-0.027, 3.991, 6.207], [2.012, 3.968, 7.59], [2.024, 5.996, 8.983], [-0.013, 5.992, 10.356], [4.021, 0.004, 0.665], [5.982, 0.026, 2.026], [5.989, 1.972, 3.383], [4.031, 1.997, 4.773], [3.991, -0.024, 6.152], [5.979, -0.008, 7.568], [5.961, 2.026, 8.946], [3.973, 1.999, 10.33], [3.991, 3.992, 0.651], [5.981, 3.968, 2.026], [5.963, 6.02, 3.405], [3.974, 5.992, 4.779], [4.023, 4.019, 6.168], [5.98, 4.003, 7.566], [5.964, 5.964, 8.953], [4.007, 5.992, 10.352]]}}, "second_layer": {"material": "Ge0.9375Sn0.0625", "cell": "one special quasirandom structure of 32 atoms", "unstrained_a_by_Vegards_law_A": 5.705, "mean_strain_in_plane_percent": -0.96, "strain_along_growth_axis_percent": 0.88, "mean_tensile_stress_in_plane_GPa": -1.5, "mean_bond_lengths_A": {"Ge–Ge": 2.447, "Ge–Sn": 2.57}, "band_gap_eV": {"HSE06": 0.653, "HSE06 with spin–orbit coupling": 0.546}, "HSE06_valleys_above_conduction_edge_eV": {"L": [0.0, 0.01, 0.01, 0.0], "Γ": [0.0], "Δ": [0.22, 0.22, 0.38], "X": [0.34, 0.39, 0.52]}, "splitting_of_top_two_valence_bands_from_its_parents_under_this_strain_eV": 0.082, "small_cells_own_highest_level_above_the_valence_edge_eV": 0.011, "structure_before_relaxing": {"cell_A": [[7.99, 0.0, 0.0], [0.0, 7.99, 0.0], [0.0, 0.0, 11.514]], "symbols": ["Ge", "Ge", "Ge", "Ge", "Ge", "Ge", "Ge", "Ge", "Ge", "Ge", "Ge", "Ge", "Ge", "Ge", "Ge", "Ge", "Ge", "Ge", "Ge", "Ge", "Ge", "Sn", "Ge", "Ge", "Ge", "Ge", "Ge", "Ge", "Ge", "Ge", "Ge", "Sn"], "positions_A": [[0.0, 0.0, 0.72], [1.998, 0.0, 2.159], [1.998, 1.998, 3.598], [0.0, 1.998, 5.038], [0.0, 0.0, 6.477], [1.998, 0.0, 7.916], [1.998, 1.998, 9.355], [0.0, 1.998, 10.795], [0.0, 3.995, 0.72], [1.998, 3.995, 2.159], [1.998, 5.993, 3.598], [0.0, 5.993, 5.038], [0.0, 3.995, 6.477], [1.998, 3.995, 7.916], [1.998, 5.993, 9.355], [0.0, 5.993, 10.795], [3.995, 0.0, 0.72], [5.993, 0.0, 2.159], [5.993, 1.998, 3.598], [3.995, 1.998, 5.038], [3.995, 0.0, 6.477], [5.993, 0.0, 7.916], [5.993, 1.998, 9.355], [3.995, 1.998, 10.795], [3.995, 3.995, 0.72], [5.993, 3.995, 2.159], [5.993, 5.993, 3.598], [3.995, 5.993, 5.038], [3.995, 3.995, 6.477], [5.993, 3.995, 7.916], [5.993, 5.993, 9.355], [3.995, 5.993, 10.795]]}, "structure_after_relaxing": {"cell_A": [[7.99, 0.0, 0.0], [0.0, 7.99, 0.0], [0.0, 0.0, 11.511]], "symbols": ["Ge", "Ge", "Ge", "Ge", "Ge", "Ge", "Ge", "Ge", "Ge", "Ge", "Ge", "Ge", "Ge", "Ge", "Ge", "Ge", "Ge", "Ge", "Ge", "Ge", "Ge", "Sn", "Ge", "Ge", "Ge", "Ge", "Ge", "Ge", "Ge", "Ge", "Ge", "Sn"], "positions_A": [[0.002, 0.001, 0.717], [1.983, 0.017, 2.181], [1.981, 2.015, 3.597], [0.015, 2.013, 5.012], [0.079, 0.014, 6.373], [1.977, 0.02, 7.878], [1.995, 2.0, 9.352], [0.015, 2.014, 10.815], [0.02, 3.995, 0.738], [1.982, 3.98, 2.182], [1.997, 5.977, 3.576], [0.015, 5.974, 5.012], [0.0, 3.975, 6.456], [1.981, 3.98, 7.89], [1.915, 5.997, 9.266], [0.024, 5.976, 10.805], [3.996, 0.086, 0.798], [6.01, 0.017, 2.181], [6.009, 1.998, 3.618], [3.978, 2.013, 5.013], [3.909, -0.001, 6.396], [6.004, 0.015, 7.895], [5.988, 2.08, 9.439], [3.975, 2.018, 10.827], [3.981, 3.916, 0.821], [6.011, 3.98, 2.182], [5.992, 5.993, 3.597], [3.978, 5.976, 5.013], [3.995, 3.993, 6.477], [6.009, 3.971, 7.9], [6.085, 5.9, 9.352], [3.98, 5.982, 10.81]]}}, "superlattice_before_relaxing": {"cell_A": [[7.99, 0.0, 0.0], [0.0, 7.99, 0.0], [0.0, 0.0, 33.752]], "symbols": ["Si", "Ge", "Ge", "Ge", "Ge", "Ge", "Si", "Ge", "Si", "Ge", "Si", "Ge", "Ge", "Ge", "Ge", "Ge", "Si", "Si", "Si", "Ge", "Ge", "Ge", "Ge", "Si", "Si", "Ge", "Ge", "Si", "Ge", "Si", "Ge", "Si", "Si", "Ge", "Ge", "Ge", "Si", "Ge", "Si", "Ge", "Si", "Si", "Si", "Ge", "Si", "Ge", "Ge", "Si", "Ge", "Ge", "Ge", "Ge", "Ge", "Ge", "Ge", "Ge", "Ge", "Ge", "Ge", "Ge", "Ge", "Ge", "Ge", "Ge", "Ge", "Ge", "Ge", "Ge", "Ge", "Sn", "Ge", "Ge", "Ge", "Ge", "Ge", "Ge", "Ge", "Ge", "Ge", "Sn", "Ge", "Ge", "Ge", "Ge", "Ge", "Ge", "Ge", "Ge", "Ge", "Ge", "Ge", "Ge", "Ge", "Ge", "Ge", "Ge"], "positions_A": [[7.965, 0.001, 0.714], [2.009, 7.959, 2.034], [2.001, 2.001, 3.412], [7.955, 1.997, 4.776], [0.004, 0.003, 6.19], [2.011, 0.027, 7.591], [2.029, 1.995, 8.975], [0.024, 1.998, 10.331], [0.003, 3.995, 0.7], [2.009, 4.027, 2.033], [2.027, 5.989, 3.433], [0.023, 5.992, 4.783], [7.963, 3.991, 6.207], [2.012, 3.968, 7.59], [2.024, 5.996, 8.983], [7.977, 5.992, 10.356], [4.021, 0.004, 0.665], [5.982, 0.026, 2.026], [5.989, 1.972, 3.383], [4.031, 1.997, 4.773], [3.991, 7.966, 6.152], [5.979, 7.982, 7.568], [5.961, 2.026, 8.946], [3.973, 1.999, 10.33], [3.991, 3.992, 0.651], [5.981, 3.968, 2.026], [5.963, 6.02, 3.405], [3.974, 5.992, 4.779], [4.023, 4.019, 6.168], [5.98, 4.003, 7.566], [5.964, 5.964, 8.953], [4.007, 5.992, 10.352], [7.965, 0.001, 11.704], [2.009, 7.959, 13.024], [2.001, 2.001, 14.403], [7.955, 1.997, 15.767], [0.003, 3.995, 11.69], [2.009, 4.027, 13.024], [2.027, 5.989, 14.424], [0.023, 5.992, 15.773], [4.021, 0.004, 11.656], [5.982, 0.026, 13.017], [5.989, 1.972, 14.374], [4.031, 1.997, 15.764], [3.991, 3.992, 11.642], [5.981, 3.968, 13.017], [5.963, 6.02, 14.396], [3.974, 5.992, 15.77], [0.002, 0.001, 17.203], [1.983, 0.017, 18.667], [1.981, 2.015, 20.083], [0.015, 2.013, 21.498], [0.079, 0.014, 22.859], [1.977, 0.02, 24.364], [1.995, 2.0, 25.839], [0.015, 2.014, 27.301], [0.02, 3.995, 17.224], [1.982, 3.98, 18.668], [1.997, 5.977, 20.062], [0.015, 5.974, 21.499], [0.0, 3.975, 22.942], [1.981, 3.98, 24.376], [1.915, 5.997, 25.752], [0.024, 5.976, 27.291], [3.996, 0.086, 17.284], [6.01, 0.017, 18.667], [6.009, 1.998, 20.105], [3.978, 2.013, 21.499], [3.909, 7.989, 22.883], [6.004, 0.015, 24.381], [5.988, 2.08, 25.925], [3.975, 2.018, 27.313], [3.981, 3.916, 17.308], [6.011, 3.98, 18.668], [5.992, 5.993, 20.083], [3.978, 5.976, 21.499], [3.995, 3.993, 22.963], [6.009, 3.971, 24.386], [6.085, 5.9, 25.839], [3.98, 5.982, 27.297], [0.002, 0.001, 28.714], [1.983, 0.017, 30.178], [1.981, 2.015, 31.594], [0.015, 2.013, 33.009], [0.02, 3.995, 28.735], [1.982, 3.98, 30.179], [1.997, 5.977, 31.573], [0.015, 5.974, 33.009], [3.996, 0.086, 28.795], [6.01, 0.017, 30.178], [6.009, 1.998, 31.615], [3.978, 2.013, 33.01], [3.981, 3.916, 28.818], [6.011, 3.98, 30.179], [5.992, 5.993, 31.594], [3.978, 5.976, 33.01]]}, "superlattice_after_relaxing": {"cell_A": [[7.99, 0.0, 0.0], [0.0, 7.99, 0.0], [0.0, 0.0, 33.752]], "symbols": ["Si", "Ge", "Ge", "Ge", "Ge", "Ge", "Si", "Ge", "Si", "Ge", "Si", "Ge", "Ge", "Ge", "Ge", "Ge", "Si", "Si", "Si", "Ge", "Ge", "Ge", "Ge", "Si", "Si", "Ge", "Ge", "Si", "Ge", "Si", "Ge", "Si", "Si", "Ge", "Ge", "Ge", "Si", "Ge", "Si", "Ge", "Si", "Si", "Si", "Ge", "Si", "Ge", "Ge", "Si", "Ge", "Ge", "Ge", "Ge", "Ge", "Ge", "Ge", "Ge", "Ge", "Ge", "Ge", "Ge", "Ge", "Ge", "Ge", "Ge", "Ge", "Ge", "Ge", "Ge", "Ge", "Sn", "Ge", "Ge", "Ge", "Ge", "Ge", "Ge", "Ge", "Ge", "Ge", "Sn", "Ge", "Ge", "Ge", "Ge", "Ge", "Ge", "Ge", "Ge", "Ge", "Ge", "Ge", "Ge", "Ge", "Ge", "Ge", "Ge"], "positions_A": [[7.963, -0.016, 0.687], [2.007, 7.954, 2.013], [1.998, 2.008, 3.381], [7.956, 2.0, 4.761], [0.008, 0.006, 6.184], [2.014, 0.03, 7.594], [2.03, 1.996, 8.984], [0.025, 2.0, 10.345], [-0.001, 4.016, 0.649], [2.007, 4.036, 1.993], [2.028, 5.986, 3.416], [0.028, 5.99, 4.777], [7.965, 3.99, 6.204], [2.013, 3.966, 7.593], [2.025, 5.996, 8.991], [7.977, 5.991, 10.37], [4.027, -0.001, 0.662], [5.988, 0.015, 2.014], [5.994, 1.975, 3.356], [4.03, 2.0, 4.75], [3.99, 7.97, 6.143], [5.981, 7.983, 7.567], [5.962, 2.026, 8.953], [3.974, 2.0, 10.341], [4.001, 4.0, 0.624], [5.988, 3.981, 2.0], [5.965, 6.018, 3.401], [3.972, 5.99, 4.771], [4.023, 4.016, 6.163], [5.981, 4.002, 7.567], [5.964, 5.963, 8.96], [4.007, 5.99, 10.365], [7.966, 0.002, 11.719], [2.011, 7.96, 13.041], [2.003, 1.991, 14.438], [7.952, 1.984, 15.806], [0.005, 3.994, 11.715], [2.012, 4.024, 13.058], [2.028, 5.998, 14.451], [0.017, 6.002, 15.798], [4.022, 0.005, 11.669], [5.981, 0.028, 13.033], [5.985, 1.964, 14.406], [4.031, 1.984, 15.814], [3.991, 3.99, 11.663], [5.98, 3.964, 13.044], [5.962, 6.025, 14.413], [3.98, 6.002, 15.799], [-0.004, -0.006, 17.243], [2.005, -0.006, 18.65], [2.015, 2.027, 20.022], [0.016, 2.019, 21.427], [0.081, 0.03, 22.83], [1.971, 0.026, 24.356], [1.993, 2.001, 25.84], [0.019, 2.019, 27.308], [-0.021, 3.997, 17.208], [2.005, 3.997, 18.584], [1.995, 5.96, 20.043], [0.021, 5.969, 21.495], [-0.0, 3.961, 22.92], [1.976, 3.974, 24.37], [1.912, 5.996, 25.745], [0.028, 5.972, 27.298], [3.996, -0.038, 17.216], [5.982, -0.02, 18.657], [5.973, 1.999, 20.055], [3.976, 2.017, 21.491], [3.904, 7.99, 22.875], [6.007, 0.019, 24.374], [5.987, 2.083, 25.932], [3.969, 2.024, 27.323], [4.012, 4.028, 17.182], [5.982, 4.012, 18.647], [5.99, 5.989, 20.101], [3.969, 5.969, 21.498], [3.992, 3.991, 22.964], [6.012, 3.966, 24.38], [6.088, 5.896, 25.839], [3.975, 5.977, 27.304], [0.003, 0.002, 28.713], [1.978, 0.019, 30.184], [1.969, 1.979, 31.652], [-0.001, 1.989, 33.095], [0.033, 3.994, 28.759], [1.976, 3.978, 30.251], [1.997, 6.014, 31.619], [-0.016, 6.006, 33.031], [3.995, 0.091, 28.801], [6.015, 0.026, 30.178], [6.024, 1.997, 31.634], [4.0, 1.989, 33.035], [3.965, 3.914, 28.849], [6.015, 3.975, 30.186], [5.995, 5.998, 31.577], [4.013, 6.006, 33.026]]}, "run_times": ["r²SCAN+rVV10 relaxation of a strained layer in VASP, 2 runs (32 atoms): 1,155 to 1,551 s each on 16 vCPUs (AMD EPYC, Intel Xeon).", "r²SCAN and HSE06 levels of a strained layer in VASP, 2 runs (32 atoms): 1,655 to 3,013 s each on 16 vCPUs (AMD EPYC, Intel Xeon).", "r²SCAN levels of a strained layer, without and with spin–orbit coupling, in VASP, 2 runs (32 atoms): 476 to 853 s each on 16 vCPUs (AMD EPYC, Intel Xeon).", "r²SCAN relaxation of the superlattice in VASP (96 atoms): 2,034 s on 60 vCPUs (Intel Xeon)."]}